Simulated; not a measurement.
{"series": "The Co adatom on CoAl (CsCl type)", "what_changes": "the face", "about": "These values are gathered from the members' own records, and the series may have further members that aren't given here. A pair of members is compared in the methods that have both. The methods disagree on it if two put it in opposite orders, each by more than any stated margin, and it's otherwise too close to tell if one is within that margin. Signs are counted likewise. A percentage is null where the mean size is within the margin. Agreement between methods doesn't show that they're right.", "quantities": [{"quantity": "its migration barrier in the easiest direction, in eV", "methods_and_checks": ["Plane-wave DFT, on the structures of each member's meta-GGA, which began from a learned potential's search. PBEsol and RPBE are single points. A migration barrier is the highest saddle of the lowest route found on which the defect advances without end, over the lowest form that has the same atoms, which needn't lie on that route. The faces are bare and relaxed, and are ideal cuts unless a note says otherwise. A plane's energy here is the mean of an ideal cut's two sides, so a single face of another plane can be lower. This method missed its lab check. The main method differed from 11 measured barriers of a metal's own adatom, on faces of Al, Cu, Ir, Rh and W, by 22% on average (9 too high), and gave no value for 1 more. Our limit for passing is 20%. Vacancies, formation energies and compounds' faces are unchecked."], "members": [{"member": "(100)"}, {"member": "(110)"}, {"member": "(111)"}, {"member": "(210)"}, {"member": "(211)"}]}, {"quantity": "its activation energy in the easiest direction, with its effective formation from the bulk at the exact composition, in eV", "methods_and_checks": ["Plane-wave DFT, on the structures of each member's meta-GGA, which began from a learned potential's search. PBEsol and RPBE are single points. A migration barrier is the highest saddle of the lowest route found on which the defect advances without end, over the lowest form that has the same atoms, which needn't lie on that route. The faces are bare and relaxed, and are ideal cuts unless a note says otherwise. A plane's energy here is the mean of an ideal cut's two sides, so a single face of another plane can be lower. This method missed its lab check. The main method differed from 11 measured barriers of a metal's own adatom, on faces of Al, Cu, Ir, Rh and W, by 22% on average (9 too high), and gave no value for 1 more. Our limit for passing is 20%. Vacancies, formation energies and compounds' faces are unchecked."], "members": [{"member": "(100)"}, {"member": "(110)"}, {"member": "(210)"}, {"member": "(211)"}]}]}